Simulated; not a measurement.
{"formula": "CoP2O7", "space_group": "P-1", "property": "altermagnetism and spin splitting", "method": {"name": "r²SCAN+U (U = 2.3 eV on Co)", "program": "dft", "known_error": "Its classing of a given order agreed with a second analysis for all 137 antiferromagnets in our tests, so it is as sure as the calculated order and structure."}, "notes": ["The remaining notes are on the crystal's structure and ground state.", "In our tests on oxides, the gap in r²SCAN with a U missed measured ones by 0.5 eV on average, and was about as often too wide as too narrow.", "r²SCAN+U can choose the wrong magnetic order, or give one to a crystal that really has none."], "values": {"is_altermagnet": false, "largest_spin_moment_within_a_sphere_μB": 0.94}, "structure": {"cell": {"a": 4.607, "b": 6.686, "c": 7.665, "alpha": 91.28, "beta": 92.78, "gamma": 105.55}, "sites": [["Co", "1a", 0, 0, 0], ["Co", "1h", 0.5, 0.5, 0.5], ["P", "2i", 0.0268, 0.6381, 0.2622], ["P", "2i", 0.3902, 0.7577, 0.81], ["O", "2i", 0.142, 0.3323, 0.5771], ["O", "2i", 0.1395, 0.8312, 0.1598], ["O", "2i", 0.1934, 0.5351, 0.8647], ["O", "2i", 0.2, 0.9126, 0.8205], ["O", "2i", 0.3022, 0.5563, 0.302], ["O", "2i", 0.3409, 0.21, 0.0575], ["O", "2i", 0.4559, 0.7412, 0.6183]], "relaxed_in": "r²SCAN+U (U = 2.3 eV on Co)", "starting_structure": "a calculated one from the Open Quantum Materials Database"}, "ground_state": {"method": "r²SCAN+U", "program": "dft", "energy_above_hull_meV_per_atom": 112, "magnetic_order": "antiferromagnetic"}, "notes_on_the_results": {"notes": ["In the calculated order, spins are parallel out to 4.61 Å, and opposed in all of the Co1–Co2 pairs at 5.06 Å and in none at 5.34 Å. An element's sites are numbered as they come in the structure. The real crystal's pattern can be another.", "It isn't an altermagnet, since a translation takes one spin's atoms to the other's, which makes the two spins' bands the same at every k-point. None of the orders that were searched is one."]}}